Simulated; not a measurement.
{"formula": "LiY2Os", "space_group": "Fm-3m", "property": "Mössbauer parameters", "of": {"nucleus": "189Os"}, "method": {"name": "r²SCAN", "program": "dft", "known_error": "In our tests its isomer shifts missed 5 measured ones by 0.18 mm/s on average, of a range of 5.3."}, "notes": ["The parameters are for atoms at rest. They are calculated with harder PAW data than usual. Velocities are for the γ ray of 36.2 keV.", "The isomer shift is against a source of ¹⁸⁹Ir, from the density at the nucleus by a straight line that is fitted to the measured shifts of 5 sites. So few sites, none of them in an alloy, make the known error itself unsure, and three of them are complex ions, which we calculated in salts of our own choice.", "The values leave out spin–orbit coupling."], "values": {"sites": {"Os": {"isomer_shift_mm_per_s": -1.61, "quadrupole_coupling_mm_per_s": 0}}}, "structure": {"cell": {"a": 6.933}, "sites": [["Li", "4a", 0, 0, 0], ["Y", "8c", 0.25, 0.25, 0.25], ["Os", "4b", 0.5, 0.5, 0.5]], "relaxed_in": "r²SCAN", "starting_structure": "a calculated one from the Open Quantum Materials Database"}, "ground_state": {"method": "r²SCAN", "program": "dft", "energy_above_hull_meV_per_atom": 0, "magnetic_order": "none"}, "notes_on_the_results": {"notes": ["By Löwdin's projections, Os's d orbitals hold 7.35 electrons. These counts move charge from anions to cations, so they compare only between sites with like neighbours, and to about 0.03 electron."]}, "run_times": {"this_property": ["r²SCAN single point with electric field gradients, 2 runs (4 atoms, 800 eV cutoff): 25 s (17×17×17 k-mesh) and 48 s (23×23×23 k-mesh) on 4 vCPUs (Intel Xeon).", "r²SCAN single point (4 atoms, 14×14×14 k-mesh): 11 s on 4 vCPUs (Intel Xeon).", "Together these used 5.6 vCPU-minutes."]}}